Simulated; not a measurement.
{"formula": "Ba3Y2O6", "space_group": "I4/mmm", "property": "point defect", "of": {"defect": "Y vacancy"}, "method": {"name": "r²SCAN supercell at one k-point, searched from several starting structures in PBEsol, corrected for its size, and set against HSE06's band edges", "program": "VASP 6.6.1, with our DFT code for the band edges and the permittivity, and pydefect 0.10.1 for the correction"}, "notes": ["Charges from +3 to −3 were calculated, in a supercell of 55 atoms whose images lie 9.8 Å apart. There, at one mean-value k-point, away from Γ, VASP relaxed 32 defect structures with PBEsol, and then, with r²SCAN, the best at each charge that the defect held. A relaxation stops, often at its first step in the second functional, once it is predicted to gain under 4 meV more in the first or 8 meV in the second, and that gain is counted. One that runs out of steps may have up to 50 meV left. The size correction (after Kumagai and Oba) uses a static permittivity of 21 to 59 by axis.", "Only the nearest neighbours are listed, so longer bonds may be left out.", "The remaining notes are on the crystal's structure and ground state.", "The gap in r²SCAN is typically 20 to 30% too narrow, by our tests."], "caution": "Some of these results are doubtful; see the notes after them.", "structure": {"cell": {"a": 4.374, "c": 21.475}, "sites": [["Ba", "2a", 0, 0, 0], ["Ba", "4e", 0, 0, 0.1828], ["Y", "4e", 0, 0, 0.3987], ["O", "4e", 0, 0, 0.3001], ["O", "8g", 0, 0.5, 0.0826]], "relaxed_in": "r²SCAN", "starting_structure": "a calculated one from the Materials Project"}, "values": {"stable_charges": null, "transition_levels": null, "formation_energy_with_fermi_level_at_valence_band_top_eV": null, "formation_energy_with_fermi_level_in_mid_gap_eV": null}, "ground_state": {"method": "r²SCAN", "program": "our DFT code", "energy_above_hull_meV_per_atom": 48, "magnetic_order": "none"}, "notes_on_the_results": {"notes": ["The band edges are HSE06's, by our DFT code, 4.0 eV apart. Aligned by the mean electrostatic potential, HSE06's valence-band top lies 0.74 eV below r²SCAN's, and its conduction-band bottom 0.34 eV above r²SCAN's, whose gap is 2.91 eV with the supercell's settings. Unless it is said below, a deep level stays put while those edges move, so its depth changes by that edge's shift.", "The defect's levels aren't settled, since at a charge of +2 and −3 the whole cell rearranged. Started from the same rearrangement, the perfect supercell gains nothing that matters in PBEsol, so the rearrangement is the defect's own, and reaches too far for this cell.", "The study goes on without counting those runs of the defect, so none of the numbers below is settled. That leaves no calculated state at a charge of −3, though one there may be stable. It may lie far lower, so any formation energy below may be far too high, and any charge beyond those that were calculated is a guess. As the Fermi level rises through the gap, the defect's charge goes from +3 to +2, then +1, then 0, then −2. (+3/+2) lies 0.24 eV above the valence-band top and 3.74 eV below the conduction-band bottom. (+2/+1) lies 0.70 eV above the valence-band top and 3.29 eV below the conduction-band bottom. (+1/0) lies 1.01 eV above the valence-band top and 2.98 eV below the conduction-band bottom. (0/−2) lies 1.23 eV above the valence-band top and 2.75 eV below the conduction-band bottom. It takes more than one electron at once, but there the charge −1 lies 0.02 eV higher, so near that a negative U isn't shown.", "At a charge of −2, with one unpaired electron and 68% of the atoms' spin on three O, its 5 nearest O (at first 2.12 to 2.22 Å away) move about 0.2 Å outwards. At a charge of 0, with one unpaired electron and 85% of the atoms' spin on two O, one O atom nearby moves 1.3 Å towards the site, and then has 1 O at 1.35 Å. At a charge of +1, one O atom nearby moves 2.0 Å, into the empty site, and then has 2 O at 1.47 Å. At a charge of +2, with one unpaired electron and 64% of the atoms' spin on one O, one O atom nearby moves 2.0 Å, into the empty site, and then has 2 O at 1.45 Å. At a charge of +3, one O atom nearby moves 1.7 Å towards the site, and then has 1 O at 1.38 Å, while one other O atom moves 1.4 Å towards the site, and 4 atoms have between them formed 2 O–O bonds of 1.38 Å.", "Formation energy, not settled: 2.10 eV with the Fermi level in mid-gap (1.67 eV at the valence-band top and −1.89 eV at the conduction-band bottom), under the conditions of growth that favour the defect most, with a chemical potential, counted from the element at 0 K, of −8.14 eV for Y, in equilibrium with O₂ gas at 1000 K and 1 bar, solid BaO from the Materials Project and solid BaY₂O₄ from the Materials Project. Under the conditions that favour it least, it costs 6.54 eV more. Where the energy is below zero, the defect would form until it had moved the Fermi level. These energies put the crystal 48 meV per atom above its competing phases of other formulas, so it is taken as level with them, which narrows the chemical potentials' range or fixes them.", "At a charge of 0 the defect can capture an electron from the conduction-band bottom, which frees 2.73 eV. Its luminescence isn't settled, since its levels aren't, so these numbers are only for information. The atoms then move, by 6.3 amu^½ Å in mass-weighted distance, and give 1.37 eV to phonons, so the emission peaks at 1.36 eV. Of that relaxation, 0.46 eV is the correction for the cell's size, mostly for the ions' polarisation beyond it. The motion and its forces are only those within the cell. By the forces that set off that motion, the phonons' mean energy is 86 meV, and so the Huang–Rhys factor is 16. That makes the band 0.81 eV wide at half its height in the cold, and 0.84 eV at 300 K. The two states' parabolas cross 0.34 eV up, which is the classical barrier to capture without light. Any error in HSE06's gap passes into these energies. This capture is at the level (0/−1), 1.25 eV above the valence-band top and 2.73 eV below the conduction-band bottom. That isn't among the levels above, since the state at a charge of −1 misses being stable by 0.02 eV where it comes nearest. In that state, one O atom nearby moves 1.2 Å, and then has 1 O at 1.51 Å, while one other O atom moves 0.7 Å away from the site.", "At a charge of +3, +2, +1, 0, −1 and −3 at least one starting structure didn't settle, or rearranged the whole cell, and is left out. At a charge of −1 or above, the vacancy's holes can bond the anions around it in many ways. So further starting structures brought those anions together, or moved one towards the empty site. The most promising new structures, if any, were also relaxed in r²SCAN, and count where it finds them clearly lower. A still lower one isn't ruled out. That near the valence-band top, and at so high a charge, (+3/+2) may not lie in the gap at all, given the error of the correction for the cell's size.", "These further numbers aren't settled. States at a charge of +2 and −3 aren't counted, since the whole cell rearranged. If they are counted, then by r²SCAN's own states, at +3, +2, +1, 0, −1, −2 and −3, (0/−3) lies 1.15 eV above the valence-band top, and the uncounted state at a charge of +2 misses being stable by 0.07 eV. The formation energy in mid-gap is then 1.08 eV, under the conditions of growth that favour the defect most.", "The remaining notes are on the crystal's structure and ground state.", "Learned potentials relaxed some other structures of this formula and put them higher, and DFT didn't calculate them, so one may still be lower."], "on_the_method": {"known_error": "This sort of defect wasn't checked systematically, but donors' levels deeper than 0.1 eV were 0.4 eV from measured ones on average, and anion vacancies' 0.6 eV; formation energies were 0.5 eV off for Schottky and Frenkel pairs, nearly all in halides, and a like calculation of neutral oxygen vacancies was 0.8 eV off."}}, "run_times": {"this_property": ["Our DFT code, r²SCAN single point (11 atoms, 64 k-points): 3 s on 4 vCPUs (AMD EPYC 9R45).", "Our DFT code, HSE06 single point (11 atoms, 64 k-points): 11 min on 16 vCPUs (AMD EPYC).", "Our DFT code, r²SCAN single point with band energies (11 atoms, 147 k-points, bands at 4 k-points): 9 s on 4 vCPUs (AMD EPYC).", "Our DFT code, r²SCAN DFPT Γ-point phonons, permittivity and Born charges with their ground state (11 atoms, 72 k-points, further k-points of its own for the field's response): 20 s on 16 vCPUs (AMD EPYC).", "pydefect, finite-size charge corrections, 40 runs: 2 to 3 s each on 4 vCPUs, summing to 1.7 min.", "Its runs, timed or not, include those on the perfect crystal, and any on an element, but not those behind its hull of competing phases."]}}